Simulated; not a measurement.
{"formula": "LuScO3", "space_group": "P6_3cm", "property": "band gap under pressure", "method": {"name": "r²SCAN, from cells of slightly less and more volume with the shape and atoms relaxed, at 0 K", "program": "dft", "known_error": "In our tests of r²SCAN on nine mostly stiff crystals without moments, the gap's dE/d ln V was on average 1.0 eV from the measured one and its dE/dP 7 meV per GPa, though a soft crystal's error per GPa can be many times that."}, "notes": ["The remaining notes are on the crystal's structure and ground state.", "The gap in r²SCAN is typically 20 to 30% too narrow, by our tests."], "caution": "Some of these results are doubtful; see the notes after them.", "structure": {"cell": {"a": 6.082, "c": 12.086}, "sites": [["Lu", "2a", 0, 0, 0], ["Lu", "4b", "1/3", "2/3", 0.0393], ["Sc", "6c", 0.3336, 0, 0.2729], ["O", "2a", 0, 0, 0.3013], ["O", "4b", "1/3", "2/3", 0.2504], ["O", "6c", 0.3055, 0, 0.1037], ["O", "6c", 0.3623, 0, 0.4405]], "relaxed_in": "r²SCAN", "starting_structure": "a calculated one from the Materials Project"}, "values": {"gap_slope_with_pressure_meV_per_GPa": -3.1, "gap_slope_with_log_volume_eV": 0.52, "least_direct_gap_slope_with_log_volume_eV": 0.52, "hydrostatic_bulk_modulus_GPa": 168}, "ground_state": {"method": "r²SCAN", "program": "dft", "energy_above_hull_meV_per_atom": 45, "band_gap_eV": 3.37, "magnetic_order": "none"}, "notes_on_the_results": {"notes": ["With 2% less and more volume (steps of 0.02 in ln V), and the shape and atoms relaxed, the pressure changes by +3.51 and −3.22 GPa, which is a bulk modulus of 168 GPa. Each 1% of volume changes a by 0.33% and c by 0.33%.", "The r²SCAN gap changes by −13 meV when squeezed and by +8 meV when stretched, so dE/d ln V is 0.52 eV and dE/dP is −3.1 meV per GPa. The two sides differ, so that slope is rough.", "The gap stays direct, so the least direct gap has nearly the same slope.", "A slope of under 1 eV in the volume is within the method's error, so even its sign is unsure."]}, "run_times": {"this_property": ["r²SCAN relaxation in a fixed cell, 5 runs (30 atoms, 108 k-points): from 16 s (1 step) to 33 s (4 steps) on 16 vCPUs (AMD EPYC), summing to 2.1 min.", "r²SCAN single point with band energies, 3 runs (30 atoms, 32 k-points, bands at 34 k-points): 16 to 18 s each on 16 vCPUs (AMD EPYC), summing to 50 s.", "Together these used 46 vCPU-minutes."]}}